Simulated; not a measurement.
{"property": "how strain changes a hop's barrier", "host": "diamond", "formula": "C", "defect": "an interstitial Mn", "symbol": "Mn_i", "method": "Plane-wave PAW DFT, in a supercell of 256 sites with one k-point away from Γ, Gaussian smearing of 0.01 eV and no symmetry, at 0 K and without vibrations, dispersion or spin–orbit coupling. The starts are the lowest form and the highest saddle of the lowest path for long-range travel that a search with elastic bands had found in r²SCAN, without strain and with an older build. r²SCAN relaxed the atoms to 0.005 eV/Å without strain, and to 0.01 at each strain of the series. The saddle, to twice those forces, came from a minimum-mode search that tested its curvature and order once but not its ends, and was mostly followed by relaxations across that mode and our own Newton steps along it. HSE06 and PBEsol each moved the atoms again, without strain. Each method has its own lattice and elastic constants, and its cutoff's middle is 570 eV in r²SCAN, 390 eV in HSE06 and 390 eV in PBEsol. Each relaxed cell was searched for lower electronic states, with an open shell's net spin held. A strained one starts from the unstrained structure and magnetic order, so another form may come lower under strain. Dipoles come from the stress less the perfect supercell's, averaged over the defect's own symmetry.", "known_error": "This kind missed its check against measurements. The main methods missed five measured migration volumes, all small, by 93% of their mean size on average. Only one was in a host with a gap, germanium, where r²SCAN has the right sign but over twice the size. No saddle's anisotropy was checked. A migration volume can depend on the supercell's size, mostly in oxides and Ge. In r²SCAN a larger supercell changed 13 of 77 migration volumes by over 10% and 0.5 Å³, with a median of 19% among those. Ten of them were among the 32 in oxides, and two among the five in Ge.", "definitions": "Strain and stress are positive in tension. The conventional cell's a lies along x and its b in the plane of x and y, and tensors are listed as xx, yy, zz, yz, xz and xy. The elastic dipole is minus the formation energy's slope in the strain, with the atoms' chemical potentials fixed. The relaxation volume is that energy's slope in the pressure, where 1 Å³ is 6.24 meV/GPa. It's the crystal's change of volume at a fixed number of sites. An atom's listed neighbours are only its nearest, and may leave out bonds that are over about a tenth longer. The barrier is the saddle's energy over the lowest form's, which needn't lie beside it, and leaves out the defect's formation. The migration dipole is the saddle's less the mean over the lowest form's orientations, and a positive migration volume means that pressure raises the barrier. Under biaxial strain the crystal is a film on the named plane with a free face, and under uniaxial stress a bar along the named direction with free sides, both by linear elasticity. Slopes are for the printed orientation under each equivalent plane or direction. The series takes at each sign the one that lowers the energy most, as if the defect could turn, and does so for the form and the saddle separately, so it gives the easiest copy of this hop, which needn't be enough for long-range travel. The barrier's slopes hold only while a strain splits the lowest form's orientations by less than kT.", "notes": ["By the search, a change of spin on the way could lower the barrier.", "This charge needn't be the stable one at a given Fermi level.", "At a biaxial strain of +1% in r²SCAN, the saddle may have changed its form, as its energy is 16 meV lower than the stresses account for.", "At a biaxial strain of +1% in r²SCAN, the search took the saddle to another electronic state, 0.02 eV lower.", "At some strains the program doubted the state or energy of the saddle (changed_orbitals)."], "host_crystal": {"space_group": "Fd-3m", "a_b_c_Å": {"r²SCAN": [3.56, 3.56, 3.56]}, "volume_per_atom_Å3": {"r²SCAN": 5.64}, "bulk_modulus_GPa": {"r²SCAN": 451}, "elastic_constants_in_r²SCAN_GPa": {"C11": 1114, "C12": 120, "C44": 588}, "band_gap_eV": {"r²SCAN": 4.36}, "gap_under_pressure_meV_per_GPa": {"r²SCAN": 5.2}}, "lowest_form": {"charge": 0, "net_spin_μB": 1, "structure_in_r²SCAN": {"point_group_within_0.04_Å": "m", "in_words": "One Mn lies between the sites, with 10 C at 1.75 to 2.05 Å. One C has 3 C at 1.39 to 1.44 Å and 1 Mn at 1.76 Å, and lies 0.49 Å from a site of C, which in the perfect crystal has 4 neighbours at a mean 1.54 Å. The host's other largest moves are C by 0.35 Å and C by 0.35 Å. The largest moments, in μB, are 0.63 on Mn.", "nearest_atoms_Å": ["C -0.55 -0.41 0.55", "Mn 0.55 0.41 -0.55", "C -1.19 -1.46 1.19", "C 0.43 0.34 1.30", "C -1.30 0.34 -0.43", "C 1.78 1.48 0.08", "C -0.08 1.48 -1.78", "C 1.69 -0.54 -1.69", "C 0.83 -1.43 -0.83", "C 0.74 2.35 -0.74", "C 0.73 0.48 -2.60", "C 2.60 0.48 -0.73"]}, "Bader_charges_and_volumes_in_r²SCAN": "Mn +0.97 e and 6.1 Å³; C -0.12 e and 5.3 Å³", "elastic_dipole_eV": {"r²SCAN": [48.4, 40.1, 48.4, -6.5, -31.3, 6.5]}, "relaxation_volume_Å3": {"r²SCAN": 16.2}}, "saddle": {"charge": 0, "net_spin_μB": 1, "structure_in_r²SCAN": {"point_group_within_0.04_Å": "32", "in_words": "One Mn lies between the sites, with 6 C at 1.78 to 1.79 Å and 6 C at 2.26 to 2.36 Å. One C has 3 C at 1.43 to 1.53 Å and 1 Mn at 1.78 Å, and lies 0.39 Å from a site of C, which in the perfect crystal has 4 neighbours at a mean 1.54 Å. The host's other largest moves are C by 0.39 Å, C by 0.39 Å, C by 0.38 Å and C by 0.38 Å. The largest moments, in μB, are 0.87 on Mn.", "nearest_atoms_Å": ["C 0.80 -0.18 0.36", "Mn -0.80 0.18 -0.36", "C 1.51 -1.21 1.03", "C -0.10 0.55 1.25", "C 1.49 0.64 -0.73", "C -1.17 -0.52 -1.96", "C -0.44 -1.42 -1.08", "C -1.51 1.78 0.01", "C -2.40 0.89 -0.73", "C -2.10 -1.12 0.95", "C 0.50 1.49 -1.67", "C -0.43 2.47 -0.82", "C -1.26 -2.10 0.01", "C -3.08 -0.19 0.10"]}, "Bader_charges_and_volumes_in_r²SCAN": "Mn +1.11 e and 6.1 Å³; C -0.20 e and 5.7 Å³", "elastic_dipole_eV": {"r²SCAN": [50.1, 50.1, 50.1, 16.6, 16.6, -16.6]}, "relaxation_volume_Å3": {"r²SCAN": 17.8}}, "hop": {"largest_moves_between_its_ends": "Mn by (-0.8, -0.9, 0.7) Å", "migration_dipole_eV": {"r²SCAN": [4.5, 4.5, 4.5, 16.6, 16.6, -16.6]}, "migration_volume_Å3": {"r²SCAN": 1.6}, "classical_rates_with_an_assumed_prefactor_of_1e13_per_s": {"at_400_°C": {"log10_of_hops_per_s": {"r²SCAN": 0.4}, "factor_at_1_GPa_of_pressure": {"r²SCAN": 0.84}, "range_of_the_methods_in_decades": 6.2}, "at_1000_°C": {"log10_of_hops_per_s": {"r²SCAN": 6.3}, "factor_at_1_GPa_of_pressure": {"r²SCAN": 0.91}, "range_of_the_methods_in_decades": 3.3}}}, "agreement_of_the_methods": "Each of the defect's volumes and slopes has 3 methods. Of the 6 that aren't close to zero, they agree on every sign, and their range is a median 6% of the largest size. With r²SCAN in a supercell of 512 sites with its own shape and k-point, the migration volume is 1.6 Å³ against 1.6, which differs by 1% of the host's volume per atom. Its dipole's components change by up to 0.2 eV and its principal values by 0.4, of at most 28.6. The barrier there is 1.70 eV against 1.69, a change of 0.4%.", "series_in_r²SCAN": {"hydrostatic_pressure": {"volume_change_%": [-1.5, 0.0, 1.5], "pressure_GPa": [6.98, 0.0, -6.57], "lowest_form": {"change_in_formation_energy_meV": [694, 0, -675], "mean_distance_from_Mn_to_its_8_nearest_C_Å": [1.827, 1.835, 1.844]}, "saddle": {"change_in_formation_energy_meV": [762, 0, -742], "mean_distance_from_Mn_to_its_6_nearest_C_Å": [1.781, 1.789, 1.798]}, "barrier_eV": [1.756, 1.688, 1.621]}, "biaxial_strain_on_(0 0 1)_unless_another_is_named": {"strain_%": [-2.0, -1.0, 0.0, 1.0, 2.0], "stress_GPa": [-26.09, -12.55, 0.0, 11.63, 22.39], "volume_change_per_unit_strain": 1.78, "lowest_form": {"plane": ["(0 0 1)", "(0 0 1)", null, "(0 1 0)", "(0 1 0)"], "change_in_formation_energy_meV": [1596, 789, 0, -875, -1737], "mean_distance_from_Mn_to_its_8_nearest_C_Å": [1.813, 1.824, 1.835, 1.844, 1.852]}, "saddle": {"change_in_formation_energy_meV": [1749, 879, 0, -907, -1807], "mean_distance_from_Mn_to_its_6_nearest_C_Å": [1.77, 1.78, 1.789, 1.799, 1.809]}, "barrier_eV": [1.841, 1.778, 1.688, 1.656, 1.618]}, "uniaxial_stress_along_[1 1 0]_unless_another_is_named": {"strain_%": [-1.0, 0.0, 1.0], "stress_GPa": [-12.31, 0.0, 11.54], "volume_change_per_unit_strain": 0.88, "lowest_form": {"direction": ["[1 0 1]", null, "[1 0 -1]"], "change_in_formation_energy_meV": [115, 0, -761], "mean_distance_from_Mn_to_its_8_nearest_C_Å": [1.833, 1.835, 1.841]}, "saddle": {"direction": ["[1 1 0]", null, "[1 -1 0]"], "change_in_formation_energy_meV": [255, 0, -605], "mean_distance_from_Mn_to_its_6_nearest_C_Å": [1.787, 1.789, 1.797]}, "barrier_eV": [1.828, 1.688, 1.844]}}, "run_times": ["r²SCAN relaxation and search for lower states of the perfect supercell, in the DFT code (256 atoms): 198 s on 8 vCPUs (AMD EPYC).", "r²SCAN relaxation and search for lower states, in the DFT code (257 atoms): 200 s on 8 vCPUs (AMD EPYC).", "r²SCAN relaxations and searches for lower states under strain of the perfect supercell, in the DFT code, 7 runs (256 atoms): 145 to 320 s each on 8 vCPUs (AMD EPYC).", "r²SCAN relaxations and searches for lower states under strain, in the DFT code (257 atoms): 1,880 s on 8 vCPUs (Intel Xeon).", "r²SCAN saddle search and search for lower states, in the DFT code (257 atoms): 5,649 s on 8 vCPUs (AMD EPYC).", "r²SCAN saddle searches and searches for lower states under strain, in the DFT code (257 atoms): 9,642 s on 8 vCPUs (Intel Xeon).", "HSE06 relaxation and search for lower states of the perfect supercell, in the DFT code (256 atoms): 571 s on 8 vCPUs (AMD EPYC).", "HSE06 relaxation and search for lower states, in the DFT code (257 atoms): 3,461 s on 8 vCPUs (Intel Xeon).", "HSE06 saddle search and search for lower states, in the DFT code (257 atoms): 8,257 s on 8 vCPUs (Intel Xeon).", "PBEsol relaxation and search for lower states of the perfect supercell, in the DFT code (256 atoms): 39 s on 8 vCPUs (AMD EPYC).", "PBEsol relaxation and search for lower states, in the DFT code (257 atoms): 91 s on 8 vCPUs (AMD EPYC).", "PBEsol saddle search and search for lower states, in the DFT code (257 atoms): 205 s on 8 vCPUs (AMD EPYC).", "r²SCAN relaxation and search for lower states of the perfect supercell, in the DFT code (512 atoms): 318 s on 16 vCPUs (AMD EPYC).", "r²SCAN relaxation and search for lower states, in the DFT code (513 atoms): 1,949 s on 16 vCPUs (Intel Xeon Platinum 8259CL).", "r²SCAN saddle search and search for lower states, in the DFT code (513 atoms): 2,041 s on 16 vCPUs (Intel Xeon)."]}